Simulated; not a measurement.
{"material": "amorphous AlGaO₃ on monolayer MoTe₂", "family": "amorphous insulators on monolayer channels", "design": {"channel": "MoTe2", "host": "Al", "guest": "Ga", "share": 0.5, "nitrogen": 0}, "what": "one periodic stack of amorphous AlGaO₃ and monolayer MoTe₂, with two interfaces", "formula": "Al34Ga34Mo12H8O106Te24", "method": "A stack is periodic, with one perfect trigonal prismatic sheet of 12 formula units between the two faces of a film of the insulator. The film was melted and quenched alone by the learned potential PET-MAD, with every mass set to 25 u, and four hydrogens on each face, which extra anions balance (two H₂O in an oxide). Restraints kept it within 21 Å, the anions apart, and each hydrogen on an anion near its face. That potential, with D3's dispersion, laid the sheet on the film and set the stack's height. Then r²SCAN+rVV10 relaxed its atoms for up to about eight steps at Γ, and r²SCAN at one other k-point lined up the sheet and the film's middle by the potentials at their atoms. The insulator's edges are medians over 6 cells of the glass alone, which PET-MAD quenched and r²SCAN relaxed. They are from PBE0 with 1/ε∞ of exact exchange, in one snapshot of PET-MAD's zero-point and 300 K vibrations. The sheet is cut from the 2H crystal, as r²SCAN+rVV10 relaxes that. Its edges are the free sheet's in HSE06, each moved as spin–orbit coupling moves r²SCAN's. The code is our DFT code, but for the crystal, the spin–orbit shifts and the glass's ε∞, which are VASP's.", "check_against_measurements": {"summary": "This method failed its check, against 20 barriers for holes by photoemission on MoS₂ and WS₂ of one or more layers. A change of insulator was 1.31 eV off (root mean square), where 0.5 was allowed and predicting no change gives 1.28. The values were 1.0 eV off, and the worst, one each of TiO₂ and ZnO, 2.5 eV. Three changes of channel on silica were 0.95 eV off, against 0.57. Six conduction edges by internal photoemission were from 0.4 eV too low to 1.4 eV too high. These figures are from before hydrogen was tethered to the anions in the melt. The channel's gap, which the barrier for electrons subtracts, is unchecked, as are the density, the permittivity and the bonds.", "properties": {}}, "caveats": ["The barriers rest on the dipoles of the film's faces, which the potential and the assumed amount of hydrogen set, and the standard errors leave that out. The potential feels no long-range field, and nothing keeps a film unpolarised. So a stack's barriers are for the film's middle, between faces whose own can differ by 2 eV. An insulator that is grown on a sheet may meet it quite differently, and its screening of the sheet's gap isn't included.", "A stack has a gap if r²SCAN gives it over 0.3 eV at its one k-point. The others are averaged in, and the mean is unsound if they are the majority.", "By our own rule, a cell is partly crystallised if its cations' strongest Bragg peak is over half a perfect crystal's. Glassy ones have 0.15 to 0.4 of it, and some lie between.", "The hybrid's gaps of these glasses can miss those of real films by about 2 eV either way. Silica's is 9.9 eV against a measured 8.9 (Afanas'ev and Stesmans, 2000).", "The quick quench leaves defects in some films, such as molecules of water, or silicon with under four anions."], "this_stack": {"electron_barrier_ev": 0.253, "hole_barrier_ev": 4.199, "r2scan_gap_at_one_k_point_ev": 1.522}, "mean_of_all_stacks": {"electron_barrier_ev": 0.5, "hole_barrier_ev": 3.954, "percent_with_a_gap": 100.0}, "partly_crystallised": false, "strongest_bragg_peak_of_the_cations": 0.176, "closest_pair_across_without_hydrogen": {"atoms": "Te–O", "angstrom": 3.02}, "hydrogens_on_no_anion": 0, "oxygens_with_two_or_more_hydrogens": 1, "quench_ps": 15.0, "structure_from_learned_potential": {"lattice_angstrom": [[12.271, 0.0, 0.0], [-6.135, 10.627, 0.0], [0.0, 0.0, 26.769]], "sites_fractional": [["Mo", 0.1751, 0.6545, 0.0631], ["Te", 0.8421, 0.3212, 0.9948], ["Te", 0.8408, 0.3205, 0.1293], ["Mo", 0.3429, 0.9887, 0.0627], ["Te", 0.009, 0.6542, 0.9954], ["Te", 0.0081, 0.6542, 0.1297], ["Mo", 0.1752, 0.1533, 0.0632], ["Te", 0.8425, 0.8205, 0.9948], ["Te", 0.8422, 0.8212, 0.1293], ["Mo", 0.3418, 0.487, 0.0626], ["Te", 0.0095, 0.1543, 0.9952], ["Te", 0.0074, 0.1533, 0.1294], ["Mo", 0.5089, 0.8219, 0.0619], ["Te", 0.1748, 0.4878, 0.9962], ["Te", 0.1753, 0.4873, 0.1296], ["Mo", 0.5089, 0.3198, 0.0632], ["Te", 0.1758, 0.9877, 0.9954], ["Te", 0.1758, 0.9872, 0.1299], ["Mo", 0.6768, 0.6546, 0.0623], ["Te", 0.3417, 0.3182, 0.9968], ["Te", 0.3423, 0.321, 0.13], ["Mo", 0.842, 0.9869, 0.0618], ["Te", 0.5092, 0.6534, 0.9959], ["Te", 0.5098, 0.6556, 0.1283], ["Mo", 0.6746, 0.1547, 0.0618], ["Te", 0.3404, 0.8213, 0.9957], ["Te", 0.3431, 0.8216, 0.1294], ["Mo", 0.842, 0.4875, 0.0625], ["Te", 0.5078, 0.1541, 0.9947], ["Te", 0.5095, 0.154, 0.1301], ["Mo", 0.0091, 0.8211, 0.0626], ["Te", 0.6748, 0.4863, 0.9955], ["Te", 0.6758, 0.4881, 0.1298], ["Mo", 0.0078, 0.3206, 0.0626], ["Te", 0.6757, 0.988, 0.9941], ["Te", 0.6766, 0.9891, 0.1281], ["Ga", 0.5359, 0.92, 0.5632], ["O", 0.7634, 0.7638, 0.6926], ["O", 0.4908, 0.2221, 0.3672], ["Al", 0.6438, 0.2185, 0.8082], ["O", 0.3849, 0.4469, 0.5914], ["O", 0.9257, 0.1564, 0.765], ["O", 0.0281, 0.0271, 0.7814], ["O", 0.2163, 0.627, 0.8247], ["O", 0.9725, 0.3887, 0.6299], ["O", 0.0178, 0.6192, 0.5479], ["Ga", 0.9832, 0.9217, 0.3923], ["O", 0.5377, 0.8785, 0.2429], ["Al", 0.328, 0.2636, 0.7086], ["O", 0.8537, 0.8755, 0.3427], ["Ga", 0.0918, 0.1268, 0.6749], ["O", 0.1222, 0.534, 0.4513], ["O", 0.5491, 0.5074, 0.5], ["O", 0.1547, 0.2795, 0.4504], ["Ga", 0.3413, 0.65, 0.5876], ["O", 0.4793, 0.6983, 0.7426], ["Al", 0.4296, 0.3202, 0.3525], ["O", 0.003, 0.0455, 0.5041], ["O", 0.3149, 0.5011, 0.49], ["O", 0.2075, 0.0919, 0.7073], ["Al", 0.1375, 0.9817, 0.7584], ["O", 0.4137, 0.8756, 0.8001], ["O", 0.5207, 0.8699, 0.498], ["O", 0.2856, 0.6869, 0.5261], ["Al", 0.9424, 0.4623, 0.5745], ["O", 0.6243, 0.3576, 0.5685], ["O", 0.6486, 0.3846, 0.4464], ["Al", 0.8876, 0.0031, 0.7486], ["Ga", 0.5301, 0.5635, 0.2927], ["Ga", 0.2751, 0.2694, 0.5918], ["O", 0.3707, 0.2438, 0.6437], ["Al", 0.0588, 0.3291, 0.5948], ["Ga", 0.0968, 0.2053, 0.7925], ["Ga", 0.2177, 0.5725, 0.3944], ["Al", 0.8959, 0.6671, 0.5674], ["O", 0.0733, 0.439, 0.5481], ["O", 0.923, 0.8324, 0.4571], ["O", 0.8073, 0.5999, 0.5092], ["Al", 0.7408, 0.8201, 0.8243], ["Al", 0.7881, 0.4288, 0.7331], ["Al", 0.2567, 0.338, 0.4001], ["O", 0.7644, 0.1307, 0.669], ["O", 0.9511, 0.0615, 0.3972], ["O", 0.6741, 0.9073, 0.4082], ["Ga", 0.3492, 0.8838, 0.6544], ["Ga", 0.771, 0.0666, 0.6059], ["O", 0.5782, 0.7026, 0.837], ["O", 0.6799, 0.3756, 0.7829], ["O", 0.2544, 0.5529, 0.6418], ["O", 0.5955, 0.5535, 0.7636], ["O", 0.5816, 0.6819, 0.3445], ["O", 0.7157, 0.4053, 0.3269], ["O", 0.376, 0.4307, 0.6946], ["O", 0.9566, 0.2827, 0.4641], ["O", 0.4301, 0.4166, 0.4034], ["Al", 0.5681, 0.2173, 0.4323], ["O", 0.8486, 0.5297, 0.6045], ["O", 0.9583, 0.7593, 0.3714], ["Ga", 0.8583, 0.3024, 0.677], ["O", 0.615, 0.4812, 0.661], ["Ga", 0.1208, 0.9282, 0.5908], ["O", 0.4573, 0.1245, 0.5638], ["Al", 0.4106, 0.6874, 0.4881], ["O", 0.4811, 0.6429, 0.248], ["Al", 0.6713, 0.9067, 0.4743], ["Ga", 0.13, 0.402, 0.4874], ["Al", 0.0941, 0.8933, 0.4801], ["O", 0.1841, 0.2716, 0.7323], ["O", 0.5646, 0.9078, 0.7023], ["O", 0.7926, 0.9224, 0.8743], ["Al", 0.6377, 0.7453, 0.5763], ["O", 0.7103, 0.8111, 0.5124], ["O", 0.3614, 0.7294, 0.4164], ["Ga", 0.7739, 0.6737, 0.7477], ["O", 0.3521, 0.2763, 0.5292], ["O", 0.402, 0.8219, 0.6044], ["O", 0.4249, 0.7338, 0.889], ["O", 0.6414, 0.0885, 0.5786], ["O", 0.781, 0.2525, 0.8394], ["O", 0.7888, 0.0596, 0.4894], ["O", 0.1813, 0.5017, 0.7312], ["O", 0.2561, 0.95, 0.6285], ["O", 0.3025, 0.8825, 0.8783], ["O", 0.2338, 0.2233, 0.8347], ["O", 0.068, 0.8301, 0.7403], ["Al", 0.5888, 0.9864, 0.2983], ["O", 0.1406, 0.9942, 0.4253], ["Ga", 0.66, 0.4502, 0.5101], ["O", 0.4031, 0.1335, 0.4502], ["Al", 0.3657, 0.1951, 0.8163], ["O", 0.2368, 0.4512, 0.3685], ["O", 0.9023, 0.9536, 0.5886], ["O", 0.1748, 0.6795, 0.3574], ["Ga", 0.3319, 0.8355, 0.3694], ["O", 0.5752, 0.1168, 0.29], ["O", 0.9872, 0.8033, 0.6352], ["O", 0.7116, 0.6158, 0.4063], ["O", 0.7344, 0.8892, 0.7651], ["Ga", 0.8012, 0.2156, 0.4917], ["Al", 0.4401, 0.8181, 0.7452], ["Ga", 0.4957, 0.5163, 0.6464], ["O", 0.9304, 0.9985, 0.6844], ["O", 0.3412, 0.4898, 0.8048], ["Al", 0.6989, 0.4328, 0.6276], ["O", 0.3281, 0.4643, 0.911], ["O", 0.5242, 0.6861, 0.4445], ["O", 0.6627, 0.8983, 0.5975], ["O", 0.4527, 0.3978, 0.2973], ["Ga", 0.9841, 0.1466, 0.4563], ["O", 0.1433, 0.2732, 0.5551], ["O", 0.3082, 0.7717, 0.7058], ["O", 0.4858, 0.1467, 0.8341], ["O", 0.8952, 0.371, 0.7413], ["Ga", 0.5252, 0.7701, 0.3836], ["O", 0.6973, 0.2383, 0.391], ["O", 0.6298, 0.1782, 0.4866], ["Al", 0.6147, 0.0699, 0.6993], ["Ga", 0.3391, 0.3858, 0.8569], ["Al", 0.4926, 0.6032, 0.7864], ["Ga", 0.7681, 0.4184, 0.3916], ["O", 0.7686, 0.7173, 0.5906], ["Ga", 0.3974, 0.1151, 0.6281], ["O", 0.9981, 0.8246, 0.5407], ["O", 0.2101, 0.9863, 0.5263], ["O", 0.1295, 0.2905, 0.6478], ["Al", 0.0209, 0.1071, 0.5649], ["Ga", 0.1325, 0.6492, 0.4997], ["Al", 0.6301, 0.2155, 0.5515], ["Ga", 0.0554, 0.6953, 0.3917], ["Ga", 0.8528, 0.6606, 0.4447], ["Al", 0.3213, 0.7637, 0.8526], ["Al", 0.5552, 0.4044, 0.7851], ["Ga", 0.9027, 0.2758, 0.7974], ["O", 0.9082, 0.5514, 0.418], ["O", 0.8513, 0.5905, 0.7219], ["O", 0.2997, 0.9587, 0.3679], ["O", 0.4777, 0.8615, 0.3383], ["O", 0.1144, 0.7642, 0.4574], ["Ga", 0.877, 0.8781, 0.5233], ["O", 0.0779, 0.6372, 0.6646], ["O", 0.4741, 0.361, 0.8433], ["O", 0.6316, 0.1358, 0.7554], ["O", 0.1345, 0.0909, 0.6062], ["Al", 0.3974, 0.4438, 0.5251], ["O", 0.7064, 0.6026, 0.2911], ["O", 0.7424, 0.0298, 0.3093], ["Al", 0.2942, 0.0822, 0.3968], ["O", 0.8089, 0.3203, 0.5458], ["Al", 0.6228, 0.2375, 0.3309], ["Al", 0.864, 0.8427, 0.639], ["Al", 0.2251, 0.4133, 0.6912], ["O", 0.0764, 0.3437, 0.8173], ["Ga", 0.7544, 0.7076, 0.3463], ["O", 0.5523, 0.6864, 0.6408], ["O", 0.477, 0.0515, 0.6678], ["Ga", 0.0083, 0.7189, 0.6916], ["Ga", 0.3549, 0.1327, 0.5143], ["Ga", 0.5527, 0.5572, 0.4336], ["Ga", 0.8017, 0.9901, 0.3609], ["Al", 0.1961, 0.4944, 0.7974], ["O", 0.4271, 0.2722, 0.7565], ["Al", 0.1931, 0.6156, 0.6874], ["O", 0.2671, 0.0301, 0.8001], ["O", 0.7306, 0.3464, 0.6743], ["O", 0.2712, 0.2088, 0.3708], ["O", 0.4791, 0.6701, 0.5499], ["O", 0.8196, 0.7428, 0.8074], ["Ga", 0.6236, 0.7896, 0.6994], ["O", 0.9264, 0.173, 0.5843], ["Al", 0.3693, 0.983, 0.8283], ["H", 0.5141, 0.7867, 0.2473], ["H", 0.5911, 0.9099, 0.2135], ["H", 0.4096, 0.5844, 0.2286], ["H", 0.7097, 0.524, 0.2997], ["H", 0.5241, 0.7209, 0.8603], ["H", 0.4749, 0.8004, 0.9121], ["H", 0.3491, 0.5495, 0.902], ["H", 0.88, 0.9589, 0.8827]]}, "structure_after_r2scan": {"lattice_angstrom": [[12.271, 0.0, 0.0], [-6.135, 10.627, 0.0], [0.0, 0.0, 26.769]], "sites_fractional": [["Mo", 0.1666, 0.6386, 0.0639], ["Te", 0.8344, 0.3061, 0.9949], ["Te", 0.8336, 0.3052, 0.1303], ["Mo", 0.3346, 0.9732, 0.0631], ["Te", 0.0014, 0.6386, 0.9959], ["Te", 0.9999, 0.6388, 0.1305], ["Mo", 0.1677, 0.1378, 0.0629], ["Te", 0.8359, 0.805, 0.9948], ["Te", 0.8351, 0.8058, 0.13], ["Mo", 0.3317, 0.4691, 0.0622], ["Te", 0.0019, 0.1392, 0.9953], ["Te", 0.0004, 0.1377, 0.1297], ["Mo", 0.5001, 0.8058, 0.0626], ["Te", 0.1651, 0.4726, 0.9963], ["Te", 0.1666, 0.4705, 0.1302], ["Mo", 0.5013, 0.3054, 0.0629], ["Te", 0.1682, 0.9722, 0.9953], ["Te", 0.1678, 0.9721, 0.1304], ["Mo", 0.6709, 0.639, 0.0625], ["Te", 0.3339, 0.3033, 0.9957], ["Te", 0.3341, 0.3049, 0.1301], ["Mo", 0.8353, 0.971, 0.0619], ["Te", 0.502, 0.6378, 0.9966], ["Te", 0.5008, 0.6372, 0.1275], ["Mo", 0.6677, 0.1408, 0.0622], ["Te", 0.3318, 0.8054, 0.9968], ["Te", 0.3344, 0.806, 0.1305], ["Mo", 0.8343, 0.4715, 0.0629], ["Te", 0.5002, 0.1389, 0.9951], ["Te", 0.5017, 0.1396, 0.1303], ["Mo", 0.0015, 0.8059, 0.0628], ["Te", 0.6682, 0.4713, 0.9953], ["Te", 0.6681, 0.472, 0.1303], ["Mo", 0.999, 0.3045, 0.0629], ["Te", 0.6673, 0.9725, 0.9951], ["Te", 0.6694, 0.9736, 0.1276], ["Ga", 0.5364, 0.9233, 0.5633], ["O", 0.7645, 0.7651, 0.6919], ["O", 0.4942, 0.2254, 0.3679], ["Al", 0.6447, 0.221, 0.8084], ["O", 0.3871, 0.4509, 0.5911], ["O", 0.9276, 0.1607, 0.7628], ["O", 0.03, 0.0303, 0.7793], ["O", 0.2184, 0.6324, 0.8214], ["O", 0.9735, 0.39, 0.6303], ["O", 0.0202, 0.623, 0.5486], ["Ga", 0.9857, 0.9242, 0.3918], ["O", 0.5433, 0.8843, 0.2436], ["Al", 0.33, 0.2667, 0.7087], ["O", 0.8523, 0.8769, 0.344], ["Ga", 0.0941, 0.128, 0.6747], ["O", 0.1231, 0.5354, 0.4516], ["O", 0.5517, 0.511, 0.5], ["O", 0.1581, 0.2822, 0.4504], ["Ga", 0.3429, 0.6531, 0.5877], ["O", 0.4805, 0.7008, 0.7425], ["Al", 0.4331, 0.3233, 0.3525], ["O", 0.0045, 0.0479, 0.504], ["O", 0.3173, 0.5043, 0.4901], ["O", 0.2106, 0.0943, 0.7068], ["Al", 0.1392, 0.9838, 0.7579], ["O", 0.4155, 0.88, 0.7993], ["O", 0.5218, 0.873, 0.4981], ["O", 0.287, 0.6893, 0.526], ["Al", 0.9444, 0.466, 0.5753], ["O", 0.6255, 0.3602, 0.5688], ["O", 0.6513, 0.3878, 0.447], ["Al", 0.8892, 0.0067, 0.7478], ["Ga", 0.5311, 0.5669, 0.2923], ["Ga", 0.275, 0.2737, 0.5919], ["O", 0.3706, 0.247, 0.6434], ["Al", 0.0599, 0.3318, 0.5947], ["Ga", 0.0982, 0.2074, 0.792], ["Ga", 0.2196, 0.575, 0.3948], ["Al", 0.8987, 0.6713, 0.5686], ["O", 0.0755, 0.443, 0.5485], ["O", 0.9254, 0.8349, 0.4565], ["O", 0.8097, 0.6029, 0.5101], ["Al", 0.7422, 0.8287, 0.823], ["Al", 0.7884, 0.4304, 0.7333], ["Al", 0.2604, 0.341, 0.4003], ["O", 0.7646, 0.1323, 0.6691], ["O", 0.9535, 0.0643, 0.3976], ["O", 0.6758, 0.9108, 0.4089], ["Ga", 0.3493, 0.8861, 0.6545], ["Ga", 0.7719, 0.0694, 0.6059], ["O", 0.5812, 0.7091, 0.8367], ["O", 0.6808, 0.3785, 0.7831], ["O", 0.2558, 0.5553, 0.6416], ["O", 0.5964, 0.5566, 0.7641], ["O", 0.582, 0.6808, 0.3463], ["O", 0.7189, 0.4094, 0.3277], ["O", 0.378, 0.4337, 0.6945], ["O", 0.9591, 0.2846, 0.4653], ["O", 0.4334, 0.4192, 0.4037], ["Al", 0.5706, 0.2203, 0.4327], ["O", 0.8497, 0.5324, 0.605], ["O", 0.9644, 0.7655, 0.3696], ["Ga", 0.8597, 0.3036, 0.6777], ["O", 0.6161, 0.4843, 0.6607], ["Ga", 0.1219, 0.9306, 0.5901], ["O", 0.458, 0.1277, 0.5642], ["Al", 0.4124, 0.6905, 0.4881], ["O", 0.4799, 0.6509, 0.2518], ["Al", 0.6725, 0.91, 0.4747], ["Ga", 0.1326, 0.4041, 0.4881], ["Al", 0.0963, 0.8963, 0.4798], ["O", 0.185, 0.2732, 0.7314], ["O", 0.563, 0.9102, 0.7015], ["O", 0.8035, 0.9512, 0.8645], ["Al", 0.6387, 0.7484, 0.5762], ["O", 0.7119, 0.8143, 0.5123], ["O", 0.3632, 0.7315, 0.4171], ["Ga", 0.7745, 0.6766, 0.7478], ["O", 0.353, 0.2796, 0.5294], ["O", 0.4025, 0.825, 0.6044], ["O", 0.4235, 0.7333, 0.8873], ["O", 0.642, 0.0916, 0.5793], ["O", 0.7826, 0.2551, 0.8388], ["O", 0.7889, 0.062, 0.4907], ["O", 0.1821, 0.5024, 0.7306], ["O", 0.2565, 0.9521, 0.628], ["O", 0.3005, 0.8843, 0.8771], ["O", 0.2349, 0.226, 0.8333], ["O", 0.0693, 0.8329, 0.7384], ["Al", 0.5914, 0.9899, 0.2982], ["O", 0.143, 0.9974, 0.4253], ["Ga", 0.6622, 0.4535, 0.5105], ["O", 0.4054, 0.1377, 0.4506], ["Al", 0.3667, 0.1978, 0.8163], ["O", 0.2404, 0.4546, 0.3693], ["O", 0.9037, 0.9551, 0.5883], ["O", 0.1777, 0.6825, 0.358], ["Ga", 0.3349, 0.838, 0.3698], ["O", 0.5763, 0.1196, 0.2911], ["O", 0.9861, 0.8012, 0.6336], ["O", 0.7155, 0.6185, 0.4068], ["O", 0.7341, 0.8924, 0.7624], ["Ga", 0.8033, 0.2182, 0.4928], ["Al", 0.4399, 0.8196, 0.745], ["Ga", 0.4972, 0.5205, 0.6465], ["O", 0.932, 0.0001, 0.6834], ["O", 0.3426, 0.4918, 0.8046], ["Al", 0.7002, 0.4352, 0.6279], ["O", 0.3193, 0.4628, 0.9102], ["O", 0.5268, 0.6893, 0.445], ["O", 0.6636, 0.9013, 0.5972], ["O", 0.4565, 0.4016, 0.2978], ["Ga", 0.9886, 0.1505, 0.4562], ["O", 0.1428, 0.2756, 0.554], ["O", 0.3079, 0.7732, 0.7056], ["O", 0.4866, 0.1494, 0.8333], ["O", 0.8969, 0.3748, 0.7414], ["Ga", 0.5278, 0.7724, 0.3839], ["O", 0.7007, 0.242, 0.3917], ["O", 0.6316, 0.1814, 0.4871], ["Al", 0.6149, 0.0724, 0.6993], ["Ga", 0.3388, 0.3872, 0.8577], ["Al", 0.494, 0.6068, 0.7871], ["Ga", 0.7703, 0.4223, 0.3924], ["O", 0.7686, 0.7195, 0.5901], ["Ga", 0.3969, 0.1177, 0.6284], ["O", 0.9995, 0.8273, 0.5401], ["O", 0.2116, 0.9896, 0.526], ["O", 0.1351, 0.2935, 0.6464], ["Al", 0.0214, 0.109, 0.5647], ["Ga", 0.1336, 0.6509, 0.4999], ["Al", 0.6312, 0.2184, 0.5519], ["Ga", 0.0583, 0.6998, 0.3915], ["Ga", 0.8553, 0.6629, 0.446], ["Al", 0.3204, 0.7663, 0.8522], ["Al", 0.5563, 0.4075, 0.7857], ["Ga", 0.904, 0.2773, 0.7972], ["O", 0.9113, 0.5563, 0.418], ["O", 0.8519, 0.5925, 0.7222], ["O", 0.3029, 0.9612, 0.369], ["O", 0.4815, 0.8655, 0.3393], ["O", 0.116, 0.7665, 0.4575], ["Ga", 0.8783, 0.8803, 0.5229], ["O", 0.0785, 0.6383, 0.664], ["O", 0.474, 0.3632, 0.8432], ["O", 0.6355, 0.1428, 0.7545], ["O", 0.1359, 0.0933, 0.6055], ["Al", 0.4002, 0.4471, 0.5249], ["O", 0.7081, 0.6061, 0.2911], ["O", 0.7453, 0.037, 0.3111], ["Al", 0.2969, 0.0857, 0.3971], ["O", 0.8108, 0.3236, 0.5463], ["Al", 0.6268, 0.2413, 0.3314], ["Al", 0.8647, 0.8442, 0.6387], ["Al", 0.2271, 0.4154, 0.6909], ["O", 0.0779, 0.3459, 0.8165], ["Ga", 0.7558, 0.7091, 0.3466], ["O", 0.5535, 0.6904, 0.641], ["O", 0.4762, 0.0542, 0.6682], ["Ga", 0.0073, 0.7185, 0.691], ["Ga", 0.3563, 0.1361, 0.5145], ["Ga", 0.5558, 0.5611, 0.4332], ["Ga", 0.8039, 0.9939, 0.3617], ["Al", 0.198, 0.4968, 0.7972], ["O", 0.4293, 0.2754, 0.7563], ["Al", 0.1935, 0.6168, 0.6874], ["O", 0.2685, 0.0332, 0.7993], ["O", 0.7318, 0.3485, 0.6741], ["O", 0.2745, 0.2121, 0.371], ["O", 0.4809, 0.6741, 0.55], ["O", 0.8205, 0.7501, 0.8066], ["Ga", 0.6257, 0.7941, 0.6997], ["O", 0.9278, 0.1752, 0.5849], ["Al", 0.37, 0.9857, 0.828], ["H", 0.5178, 0.7915, 0.248], ["H", 0.5922, 0.9145, 0.2128], ["H", 0.4383, 0.607, 0.2215], ["H", 0.7122, 0.5279, 0.2986], ["H", 0.5257, 0.7264, 0.8603], ["H", 0.4628, 0.789, 0.9152], ["H", 0.3465, 0.5503, 0.9023], ["H", 0.8627, 0.9593, 0.8896]]}, "definitions": "The barrier for holes is the channel's valence edge less the insulator's, and that for electrons is the insulator's conduction edge less the channel's. By our own rule, the glass's valence edge passes over one filled level for every 20 anions, which in oxides usually puts it 0.2 to 0.7 eV under the highest, and with nitrogen can put it further. Its conduction edge passes over up to as many empty levels that are spread over fewer than ten atoms.", "run_times": ["r²SCAN and HSE06 on the channel in our DFT code, 2 runs (3 to 12 atoms): 17 to 235 s each on 16 vCPUs (AMD EPYC, Intel Xeon).", "melt, quench and vibrations of the glass with PET-MAD, 6 runs (125 atoms): 2,563 to 3,198 s each on 4 vCPUs (AMD EPYC).", "r²SCAN relaxation of the glass in our DFT code, 6 runs (125 atoms): 83 to 258 s each on 16 vCPUs (AMD EPYC).", "levels of the glass in our DFT code, once with HSE06 and twice with dielectric-dependent PBE0, 6 runs (125 atoms): 264 to 330 s each on 16 vCPUs (AMD EPYC).", "melt and quench of the film with PET-MAD, 16 runs (182 atoms): 2,465 to 5,825 s each on 4 vCPUs (AMD EPYC).", "relaxation of the sheet on the film with PET-MAD and D3, 16 runs (218 atoms): 410 to 1,453 s each on 4 vCPUs (AMD EPYC).", "r²SCAN+rVV10 relaxation of the stack in our DFT code, 16 runs (218 atoms): 96 to 310 s each on 16 vCPUs (AMD EPYC, Intel Xeon)."]}